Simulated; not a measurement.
{"material": "TiN(001) on B-ended ScB₂(0001) (aluminium diboride structure)", "family": "metal films on ceramics with which they would react", "design": {"metal": "TiN(001)", "substrate": "ScB2(0001):B"}, "interface": "TiN(001) on B-ended ScB₂(0001) (aluminium diboride structure)", "metal_structure": "rock salt", "model": "A clean film on a clean face, at 0 K. It is strained to a common cell with at least six of its atoms to a layer, and never to a smaller one or a multiple of that, even where the two lattices match, so it usually meets the face at many different sites. The work of adhesion is the work to part them, or twice the metal's surface energy if that is less. The contact angle follows from it by the Young–Dupré equation.", "method": "r²SCAN+rVV10 with PAW at 450 eV, in the DFT code. The learned potential PET-MAD searched for the face's reconstruction and the film's placing, and DFT relaxed the lowest that it found, with the ceramic's lower half held and the film's outer layers rigid. There is no dipole correction. Each material's crystal and surface energy, and an insulator's band edges, were calculated once beforehand, and aren't among this design's timed runs.", "check_against_measurements": {"summary": "This method failed its check. On 45 pairs that would react, changes in the work of adhesion were 1.3 J/m² from those of liquid drops, mostly read at second hand, where 0.45 was allowed and predicting none gives 0.94. Under half of the large changes had the right sign. The drops' works were divided by 0.78, for temperature. A real drop lies on the products of its reaction, while this film lies on the unreacted crystal. The angle was not scored, and the height and any barrier are unchecked.", "properties": {}}, "warnings": ["This face's ending names its highest atoms, or an ionic crystal's highest cation, which needn't make up its whole outer plane.", "The film is perfectly ordered, and none of its elements is let gather at a face. Its contact angle is only formal."], "work_of_adhesion_J_per_m2": 2.85, "work_to_part_J_per_m2": 2.85, "work_to_part_before_sides_relax_J_per_m2": 5.06, "work_to_part_by_PET_MAD_J_per_m2": 1.85, "given_back_as_sides_relax_J_per_m2": {"film": 2.11, "ceramic": 0.11}, "contact_angle_degrees": 53, "metal_surface_energy_J_per_m2": 1.78, "ceramic_surface_energy_mean_of_both_faces_J_per_m2": 3.67, "first_layer_above_highest_ceramic_atom_angstrom": 2.24, "first_layer_to_nearest_ceramic_atom": {"N–B": {"least_angstrom": 2.5, "mean_angstrom": 2.66, "film_atoms": 11, "film_atoms_near_the_least": 9, "near_means_within_angstrom": 0.35}, "N–Sc": {"least_angstrom": 4.2, "mean_angstrom": 4.31, "film_atoms": 11, "film_atoms_near_the_least": 11, "near_means_within_angstrom": 0.35}, "Ti–B": {"least_angstrom": 2.25, "mean_angstrom": 2.35, "film_atoms": 11, "film_atoms_near_the_least": 11, "near_means_within_angstrom": 0.35}, "Ti–Sc": {"least_angstrom": 3.57, "mean_angstrom": 3.95, "film_atoms": 11, "film_atoms_near_the_least": 4, "near_means_within_angstrom": 0.35}}, "in_the_top_angstrom_of_a_cell_of_the_bare_face": "2 B", "area_angstrom2": 102.4, "film_principal_strains": [0.0508, -0.0072], "angle_as_laid_between_film_shortest_in_plane_bond_and_face_shortest_repeat_degrees": 3.2, "k_mesh": [3, 3, 1], "crystals": ["ScB₂ is indexed in P6/mmm, with a = 3.139 Å, c = 3.518 Å, as DFT relaxed it. It started from the Crystallography Open Database's entry 1510831, which PET-MAD relaxed first."], "structure_relaxed_by_PET_MAD": {"cell_angstrom": [[-4.709, 8.156, 0.0], [-7.849, -8.156, 0.0], [0.0, 0.0, 28.54]], "elements": ["B", "B", "B", "B", "B", "B", "B", "B", "B", "B", "B", "B", "B", "B", "B", "B", "B", "B", "B", "B", "B", "B", "B", "B", "Sc", "Sc", "Sc", "Sc", "Sc", "Sc", "Sc", "Sc", "Sc", "Sc", "Sc", "Sc", "B", "B", "B", "B", "B", "B", "B", "B", "B", "B", "B", "B", "B", "B", "B", "B", "B", "B", "B", "B", "B", "B", "B", "B", "Sc", "Sc", "Sc", "Sc", "Sc", "Sc", "Sc", "Sc", "Sc", "Sc", "Sc", "Sc", "B", "B", "B", "B", "B", "B", "B", "B", "B", "B", "B", "B", "B", "B", "B", "B", "B", "B", "B", "B", "B", "B", "B", "B", "Sc", "Sc", "Sc", "Sc", "Sc", "Sc", "Sc", "Sc", "Sc", "Sc", "Sc", "Sc", "Ti", "Ti", "Ti", "Ti", "Ti", "Ti", "Ti", "Ti", "Ti", "Ti", "Ti", "N", "N", "N", "N", "N", "N", "N", "N", "N", "N", "N", "Ti", "Ti", "Ti", "Ti", "Ti", "Ti", "Ti", "Ti", "Ti", "Ti", "Ti", "N", "N", "N", "N", "N", "N", "N", "N", "N", "N", "N", "Ti", "Ti", "Ti", "Ti", "Ti", "Ti", "Ti", "Ti", "Ti", "Ti", "Ti", "N", "N", "N", "N", "N", "N", "N", "N", "N", "N", "N", "Ti", "Ti", "Ti", "Ti", "Ti", "Ti", "Ti", "Ti", "Ti", "Ti", "Ti", "N", "N", "N", "N", "N", "N", "N", "N", "N", "N", "N"], "positions_angstrom": [[-9.4, -1.808, 14.334], [-7.86, 0.915, 14.354], [-6.297, 3.632, 14.339], [-7.865, -4.532, 14.26], [-6.235, -1.805, 14.266], [-4.686, 0.872, 14.281], [-3.133, 3.604, 14.267], [-11.008, 0.967, 14.311], [-4.742, -4.536, 14.301], [-3.136, -1.812, 14.222], [-1.552, 0.905, 14.279], [-4.724, 6.331, 14.331], [-7.831, -0.898, 14.335], [-6.265, 1.805, 14.336], [-4.699, 4.525, 14.353], [-6.302, -3.626, 14.277], [-4.711, -0.9, 14.221], [-3.115, 1.818, 14.303], [-9.402, -3.684, 14.308], [-9.432, 1.836, 14.267], [-7.875, 4.561, 14.287], [-1.614, -0.913, 14.264], [-7.838, -6.338, 14.266], [-11.006, -0.912, 14.335], [-9.448, 0.004, 12.597], [-7.85, 2.73, 12.58], [-6.256, 5.416, 12.574], [-7.849, -2.696, 12.57], [-6.303, 0.024, 12.572], [-4.712, 2.71, 12.579], [-3.11, 5.434, 12.596], [-6.285, -5.42, 12.531], [-4.712, -2.721, 12.541], [-3.136, 0.005, 12.54], [-1.568, 2.701, 12.533], [0.001, -0.02, 12.575], [-9.417, -1.812, 10.77], [-7.853, 0.906, 10.77], [-6.277, 3.621, 10.766], [-7.849, -4.53, 10.759], [-6.279, -1.808, 10.759], [-4.711, 0.903, 10.76], [-3.139, 3.624, 10.766], [-10.987, 0.902, 10.766], [-4.706, -4.534, 10.758], [-3.135, -1.817, 10.756], [-1.565, 0.899, 10.754], [-4.704, 6.336, 10.767], [-7.852, -0.903, 10.767], [-6.28, 1.812, 10.766], [-4.704, 4.527, 10.771], [-6.282, -3.622, 10.756], [-4.711, -0.906, 10.756], [-3.141, 1.81, 10.758], [-9.418, -3.625, 10.767], [-9.418, 1.81, 10.767], [-7.845, 4.53, 10.762], [-1.568, -0.915, 10.76], [-7.847, -6.35, 10.759], [-10.987, -0.911, 10.772], [-9.418, 0.0, 9.002], [-7.849, 2.719, 9.002], [-6.279, 5.438, 9.002], [-7.849, -2.719, 9.002], [-6.279, -0.0, 9.002], [-4.709, 2.719, 9.002], [-3.139, 5.438, 9.002], [-6.279, -5.438, 9.002], [-4.709, -2.719, 9.002], [-3.139, 0.0, 9.002], [-1.57, 2.719, 9.002], [0.0, 0.0, 9.002], [-9.418, -1.812, 7.219], [-7.848, 0.907, 7.219], [-6.278, 3.625, 7.219], [-7.848, -4.531, 7.219], [-6.278, -1.812, 7.219], [-4.709, 0.907, 7.219], [-3.139, 3.625, 7.219], [-10.988, 0.907, 7.219], [-4.709, -4.531, 7.219], [-3.139, -1.812, 7.219], [-1.569, 0.907, 7.219], [-4.709, 6.344, 7.219], [-7.849, -0.907, 7.218], [-6.279, 1.812, 7.218], [-4.71, 4.531, 7.218], [-6.28, -3.625, 7.218], [-4.71, -0.907, 7.218], [-3.14, 1.812, 7.218], [-9.419, -3.625, 7.218], [-9.419, 1.812, 7.218], [-7.849, 4.531, 7.218], [-1.57, -0.907, 7.218], [-7.849, -6.344, 7.218], [-10.989, -0.907, 7.218], [-9.418, -0.0, 5.5], [-7.848, 2.718, 5.5], [-6.279, 5.437, 5.5], [-7.849, -2.719, 5.5], [-6.279, -0.0, 5.5], [-4.709, 2.718, 5.5], [-3.139, 5.437, 5.5], [-6.279, -5.438, 5.5], [-4.709, -2.719, 5.5], [-3.139, -0.0, 5.5], [-1.57, 2.718, 5.5], [-4.709, 8.156, 5.5], [-17.252, -6.113, 16.561], [-12.441, 1.148, 16.533], [-11.649, -1.782, 16.645], [-14.432, -2.56, 16.106], [-17.539, -3.047, 16.17], [-20.572, -3.91, 16.543], [-15.48, 0.306, 16.144], [-18.548, -0.178, 16.104], [-16.63, -9.126, 16.644], [-15.754, 3.363, 16.562], [-14.156, -5.458, 16.665], [-18.376, -8.043, 16.832], [-13.506, -0.643, 16.778], [-12.866, -3.629, 16.83], [-15.931, -4.348, 16.791], [-18.938, -5.091, 16.828], [-14.062, 2.341, 16.826], [-16.52, -1.368, 16.735], [-19.504, -2.114, 16.782], [-9.918, -2.869, 16.834], [-17.082, 1.593, 16.789], [-15.425, -7.276, 16.83], [-15.35, -7.314, 18.816], [-18.382, -8.028, 18.826], [-9.914, -2.885, 18.829], [-12.945, -3.596, 18.814], [-15.946, -4.282, 18.78], [-18.919, -5.049, 18.811], [-13.575, -0.665, 18.781], [-16.502, -1.373, 18.729], [-19.429, -2.089, 18.783], [-14.084, 2.291, 18.811], [-17.056, 1.531, 18.781], [-17.153, -6.182, 18.796], [-12.308, 1.21, 18.784], [-11.723, -1.751, 18.788], [-14.719, -2.488, 18.81], [-17.699, -3.21, 18.808], [-20.688, -3.963, 18.787], [-15.298, 0.459, 18.81], [-18.281, -0.263, 18.816], [-16.564, -9.156, 18.79], [-15.844, 3.429, 18.795], [-14.145, -5.454, 18.79], [-17.142, -6.197, 20.927], [-12.29, 1.218, 20.927], [-11.719, -1.748, 20.927], [-14.716, -2.49, 20.927], [-17.712, -3.231, 20.927], [-20.709, -3.973, 20.927], [-15.286, 0.476, 20.927], [-18.283, -0.265, 20.927], [-16.571, -9.163, 20.927], [-15.857, 3.442, 20.927], [-14.145, -5.456, 20.927], [-18.354, -8.051, 20.927], [-13.503, -0.636, 20.927], [-12.932, -3.602, 20.927], [-15.929, -4.344, 20.927], [-18.925, -5.085, 20.927], [-14.074, 2.33, 20.927], [-16.499, -1.378, 20.927], [-19.496, -2.119, 20.927], [-9.935, -2.86, 20.927], [-17.07, 1.588, 20.927], [-15.358, -7.31, 20.927], [-15.358, -7.31, 23.04], [-18.355, -8.051, 23.04], [-9.935, -2.86, 23.04], [-12.932, -3.602, 23.04], [-15.929, -4.344, 23.04], [-18.925, -5.085, 23.04], [-13.503, -0.636, 23.04], [-16.499, -1.378, 23.04], [-19.496, -2.119, 23.04], [-14.074, 2.33, 23.04], [-17.07, 1.588, 23.04], [-17.142, -6.197, 23.04], [-12.29, 1.218, 23.04], [-11.719, -1.748, 23.04], [-14.716, -2.49, 23.04], [-17.712, -3.231, 23.04], [-20.709, -3.973, 23.04], [-15.286, 0.476, 23.04], [-18.283, -0.265, 23.04], [-16.571, -9.163, 23.04], [-15.857, 3.442, 23.04], [-14.145, -5.456, 23.04]]}, "structure_relaxed_by_DFT": {"cell_angstrom": [[-4.709, 8.156, 0.0], [-7.849, -8.156, 0.0], [0.0, 0.0, 28.54]], "elements": ["B", "B", "B", "B", "B", "B", "B", "B", "B", "B", "B", "B", "B", "B", "B", "B", "B", "B", "B", "B", "B", "B", "B", "B", "Sc", "Sc", "Sc", "Sc", "Sc", "Sc", "Sc", "Sc", "Sc", "Sc", "Sc", "Sc", "B", "B", "B", "B", "B", "B", "B", "B", "B", "B", "B", "B", "B", "B", "B", "B", "B", "B", "B", "B", "B", "B", "B", "B", "Sc", "Sc", "Sc", "Sc", "Sc", "Sc", "Sc", "Sc", "Sc", "Sc", "Sc", "Sc", "B", "B", "B", "B", "B", "B", "B", "B", "B", "B", "B", "B", "B", "B", "B", "B", "B", "B", "B", "B", "B", "B", "B", "B", "Sc", "Sc", "Sc", "Sc", "Sc", "Sc", "Sc", "Sc", "Sc", "Sc", "Sc", "Sc", "Ti", "Ti", "Ti", "Ti", "Ti", "Ti", "Ti", "Ti", "Ti", "Ti", "Ti", "N", "N", "N", "N", "N", "N", "N", "N", "N", "N", "N", "Ti", "Ti", "Ti", "Ti", "Ti", "Ti", "Ti", "Ti", "Ti", "Ti", "Ti", "N", "N", "N", "N", "N", "N", "N", "N", "N", "N", "N", "Ti", "Ti", "Ti", "Ti", "Ti", "Ti", "Ti", "Ti", "Ti", "Ti", "Ti", "N", "N", "N", "N", "N", "N", "N", "N", "N", "N", "N", "Ti", "Ti", "Ti", "Ti", "Ti", "Ti", "Ti", "Ti", "Ti", "Ti", "Ti", "N", "N", "N", "N", "N", "N", "N", "N", "N", "N", "N"], "positions_angstrom": [[-9.396, -1.809, 14.253], [-7.866, 0.912, 14.276], [-6.288, 3.647, 14.284], [-7.87, -4.54, 14.164], [-6.228, -1.8, 14.204], [-4.689, 0.856, 14.218], [-3.136, 3.617, 14.186], [-11.008, 0.953, 14.237], [-4.745, -4.528, 14.253], [-3.123, -1.806, 14.132], [-1.546, 0.908, 14.228], [-4.718, 6.324, 14.247], [-7.832, -0.888, 14.249], [-6.276, 1.792, 14.279], [-4.69, 4.529, 14.279], [-6.305, -3.628, 14.222], [-4.717, -0.899, 14.131], [-3.11, 1.809, 14.252], [-9.397, -3.668, 14.233], [-9.422, 1.82, 14.187], [-7.874, 4.584, 14.22], [-1.616, -0.92, 14.201], [-7.83, -6.331, 14.171], [-11.005, -0.913, 14.262], [-9.451, -0.002, 12.57], [-7.846, 2.746, 12.57], [-6.259, 5.418, 12.538], [-7.839, -2.691, 12.543], [-6.298, 0.02, 12.536], [-4.715, 2.696, 12.57], [-3.105, 5.438, 12.566], [-6.272, -5.421, 12.518], [-4.714, -2.725, 12.516], [-3.131, 0.01, 12.513], [-1.579, 2.701, 12.518], [-0.005, -0.025, 12.548], [-9.417, -1.81, 10.762], [-7.851, 0.908, 10.762], [-6.276, 3.624, 10.758], [-7.85, -4.531, 10.744], [-6.281, -1.806, 10.745], [-4.712, 0.907, 10.749], [-3.141, 3.626, 10.756], [-10.986, 0.906, 10.755], [-4.705, -4.533, 10.75], [-3.142, -1.811, 10.74], [-1.564, 0.904, 10.745], [-4.708, 6.338, 10.75], [-7.849, -0.899, 10.75], [-6.281, 1.814, 10.758], [-4.707, 4.53, 10.762], [-6.284, -3.622, 10.745], [-4.706, -0.907, 10.739], [-3.143, 1.815, 10.749], [-9.419, -3.625, 10.754], [-9.416, 1.812, 10.756], [-7.846, 4.532, 10.75], [-1.566, -0.912, 10.746], [-7.847, -6.344, 10.744], [-10.989, -0.908, 10.764], [-9.418, 0.0, 9.002], [-7.849, 2.719, 9.002], [-6.279, 5.438, 9.002], [-7.849, -2.719, 9.002], [-6.279, 0.0, 9.002], [-4.709, 2.719, 9.002], [-3.139, 5.438, 9.002], [-6.279, -5.438, 9.002], [-4.709, -2.719, 9.002], [-3.139, 0.0, 9.002], [-1.57, 2.719, 9.002], [0.0, 0.0, 9.002], [-9.418, -1.812, 7.219], [-7.848, 0.907, 7.219], [-6.278, 3.625, 7.219], [-7.848, -4.531, 7.219], [-6.278, -1.812, 7.219], [-4.709, 0.907, 7.219], [-3.139, 3.625, 7.219], [-10.988, 0.907, 7.219], [-4.709, -4.531, 7.219], [-3.139, -1.812, 7.219], [-1.569, 0.907, 7.219], [-4.709, 6.344, 7.219], [-7.849, -0.907, 7.218], [-6.279, 1.812, 7.218], [-4.71, 4.531, 7.218], [-6.28, -3.625, 7.218], [-4.71, -0.907, 7.218], [-3.14, 1.812, 7.218], [-9.419, -3.625, 7.218], [-9.419, 1.812, 7.218], [-7.849, 4.531, 7.218], [-1.57, -0.907, 7.218], [-7.849, -6.344, 7.218], [-10.989, -0.907, 7.218], [-9.418, -0.0, 5.5], [-7.848, 2.718, 5.5], [-6.279, 5.437, 5.5], [-7.849, -2.719, 5.5], [-6.279, -0.0, 5.5], [-4.709, 2.718, 5.5], [-3.139, 5.437, 5.5], [-6.279, -5.438, 5.5], [-4.709, -2.719, 5.5], [-3.139, -0.0, 5.5], [-1.57, 2.718, 5.5], [-4.709, 8.156, 5.5], [-17.193, -6.156, 16.425], [-12.35, 1.199, 16.386], [-11.699, -1.78, 16.5], [-14.548, -2.549, 16.087], [-17.655, -3.171, 16.168], [-20.656, -3.974, 16.4], [-15.388, 0.387, 16.123], [-18.46, -0.212, 16.079], [-16.607, -9.142, 16.478], [-15.785, 3.424, 16.423], [-14.14, -5.46, 16.545], [-18.32, -8.022, 16.739], [-13.475, -0.626, 16.691], [-12.892, -3.606, 16.756], [-15.92, -4.389, 16.707], [-18.928, -5.099, 16.707], [-14.038, 2.386, 16.711], [-16.513, -1.385, 16.654], [-19.54, -2.129, 16.693], [-9.981, -2.888, 16.74], [-17.078, 1.621, 16.703], [-15.396, -7.305, 16.756], [-15.366, -7.306, 18.687], [-18.386, -8.035, 18.681], [-9.903, -2.872, 18.684], [-12.924, -3.607, 18.69], [-15.934, -4.29, 18.654], [-18.92, -5.052, 18.654], [-13.558, -0.67, 18.643], [-16.499, -1.375, 18.574], [-19.444, -2.08, 18.64], [-14.076, 2.299, 18.652], [-17.06, 1.536, 18.65], [-17.149, -6.183, 18.692], [-12.298, 1.22, 18.672], [-11.721, -1.742, 18.682], [-14.715, -2.486, 18.678], [-17.705, -3.215, 18.664], [-20.698, -3.971, 18.674], [-15.291, 0.465, 18.671], [-18.284, -0.267, 18.681], [-16.572, -9.168, 18.682], [-15.849, 3.429, 18.692], [-14.142, -5.456, 18.687], [-17.141, -6.196, 20.812], [-12.289, 1.219, 20.812], [-11.718, -1.747, 20.812], [-14.715, -2.488, 20.812], [-17.712, -3.23, 20.812], [-20.708, -3.971, 20.812], [-15.286, 0.478, 20.812], [-18.283, -0.264, 20.812], [-16.57, -9.162, 20.812], [-15.857, 3.444, 20.812], [-14.144, -5.454, 20.812], [-18.354, -8.05, 20.812], [-13.502, -0.635, 20.812], [-12.931, -3.601, 20.812], [-15.928, -4.342, 20.812], [-18.925, -5.084, 20.812], [-14.073, 2.331, 20.812], [-16.499, -1.376, 20.812], [-19.496, -2.118, 20.812], [-9.935, -2.859, 20.812], [-17.07, 1.59, 20.812], [-15.357, -7.308, 20.812], [-15.357, -7.308, 22.924], [-18.354, -8.05, 22.924], [-9.935, -2.859, 22.924], [-12.931, -3.601, 22.924], [-15.928, -4.342, 22.924], [-18.925, -5.084, 22.924], [-13.502, -0.635, 22.924], [-16.499, -1.376, 22.924], [-19.496, -2.118, 22.924], [-14.073, 2.331, 22.924], [-17.07, 1.59, 22.924], [-17.141, -6.196, 22.924], [-12.289, 1.219, 22.924], [-11.718, -1.747, 22.924], [-14.715, -2.488, 22.924], [-17.712, -3.23, 22.924], [-20.708, -3.971, 22.924], [-15.286, 0.478, 22.924], [-18.283, -0.264, 22.924], [-16.57, -9.162, 22.924], [-15.857, 3.444, 22.924], [-14.144, -5.454, 22.924]]}, "notes_on_the_results": {"warnings": ["By PET-MAD's energies of known phases, these two would react, by 0.21 eV an atom. This is their contact before any new phase has grown."]}, "run_times": ["search of a film's placings with PET-MAD (196 atoms): 170 s on 16 vCPUs (AMD EPYC).", "r²SCAN+rVV10 relaxation of a slab, 5 runs (88 to 196 atoms): 79 to 711 s each on 16 vCPUs (AMD EPYC, Intel Xeon)."]}